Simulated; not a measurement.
{"material": "amorphous Hf₈₂Si₁₃Y₅ oxide", "nominal_atomic_percent": {"Hf": 27.56, "O": 66.39, "Si": 4.37, "Y": 1.68}, "how_its_cells_were_made": "The learned potential PET-MAD-S 1.6 cooled 6 melts of about 100 atoms (starting temperature 4100 to 4500 K) at 91 to 98 K/ps, with its pressure corrected to DFT's, to 45% of their starting temperature, and then to 300 K in a few ps. VASP, in r²SCAN+rVV10 without spin, then relaxed each glass's atoms and volume at 0 K. Springs kept the hot anions from pairing. So fast a quench leaves more disorder than a real glass has, and the composition may really crystallise or unmix.", "cell": "Number 2 of 6. One cell's values scatter about the glass's.", "atoms_in_the_cell": {"Hf": 27, "O": 65, "Si": 4, "Y": 2}, "structure": {"method": "A learned potential's quench, last relaxed in r²SCAN+rVV10 by our DFT code.", "cubic_cell_side_angstrom": 10.591, "positions_angstrom": {"Hf": [[6.71, 6.57, 3.02], [10.02, 0.54, 9.04], [10.22, 7.96, 3.69], [2.34, 1.23, 10.31], [2.05, 9.03, 8.81], [7.2, 4.33, 10.48], [2.28, 9.25, 5.28], [4.46, 6.6, 0.01], [7.75, 9.7, 1.45], [8.33, 6.01, 6.03], [9.23, 4.77, 2.65], [10.09, 3.33, 5.48], [2.97, 4.44, 5.26], [4.14, 4.2, 2.22], [4.7, 1.56, 5.55], [8.13, 7.35, 9.58], [4.51, 6.96, 7.27], [4.26, 9.87, 2.44], [1.93, 2.01, 7.1], [9.99, 3.78, 9.05], [9.2, 9.15, 6.67], [9.2, 1.88, 1.21], [7.52, 2.03, 7.36], [9.38, 0.65, 4.06], [1.89, 1.58, 3.07], [4.46, 3.57, 8.88], [6.13, 9.1, 4.96]], "O": [[2.83, 5.62, 0.91], [3.07, 0.71, 1.52], [5.78, 0.11, 1.17], [10.56, 2.3, 7.6], [9.9, 5.16, 4.64], [0.11, 1.03, 2.36], [7.93, 9.93, 5.19], [8.38, 0.12, 7.81], [7.97, 0.85, 2.54], [0.26, 1.98, 10.31], [9.18, 3.82, 0.64], [1.33, 3.89, 6.24], [1.41, 7.58, 10.02], [3.06, 0.51, 6.21], [10.52, 9.18, 8.14], [0.06, 9.75, 5.17], [0.86, 9.96, 10.55], [5.57, 8.7, 6.85], [4.05, 8.53, 4.2], [8.75, 6.81, 2.84], [5.05, 2.46, 2.24], [1.45, 0.47, 8.39], [5.79, 0.94, 7.26], [8.7, 1.82, 5.67], [6.12, 5.49, 6.56], [5.29, 0.23, 4.18], [2.48, 10.35, 3.6], [8.66, 5.37, 9.39], [3.29, 2.51, 4.28], [0.98, 4.6, 9.91], [7.45, 4.9, 4.45], [4.65, 1.87, 10.19], [4.94, 4.55, 4.25], [9.24, 9.43, 2.87], [3.44, 10.3, 9.54], [8.59, 2.32, 9.11], [5.0, 4.38, 0.23], [7.07, 2.37, 0.6], [0.44, 5.2, 1.89], [2.59, 4.93, 3.4], [4.09, 5.55, 8.73], [8.14, 7.55, 7.6], [6.4, 8.62, 2.71], [6.32, 2.9, 5.75], [9.53, 7.49, 5.55], [1.48, 7.63, 4.47], [6.48, 6.37, 10.26], [3.85, 3.15, 6.77], [8.87, 0.2, 0.14], [7.01, 8.94, 10.15], [3.86, 8.32, 1.29], [6.41, 3.48, 8.59], [2.75, 8.38, 7.05], [2.24, 3.19, 1.37], [8.97, 4.3, 7.02], [7.3, 4.96, 1.86], [4.29, 7.98, 9.11], [4.91, 6.15, 2.17], [3.46, 6.19, 5.87], [0.89, 8.06, 2.0], [0.69, 1.75, 4.82], [6.88, 7.25, 4.9], [2.61, 2.68, 8.9], [9.38, 2.9, 3.34], [9.46, 8.11, 0.3]], "Si": [[0.48, 8.42, 0.47], [5.62, 1.73, 0.92], [1.51, 4.64, 0.83], [6.14, 4.44, 5.3]], "Y": [[5.47, 9.92, 8.87], [2.77, 7.05, 2.83]]}}, "density": {"method": "The volume that VASP's r²SCAN+rVV10 gave after the learned potential's quench.", "known_error": "It was 4% from the measured density (root mean square) in 45 oxide glasses and dense films.", "g_per_cm3": 8.6}, "thermal_conductivity": {"method": "Calculated by the harmonic theory of Allen and Feldman, in r²SCAN+rVV10 without spin, by our plane-wave PAW DFT code. That relaxed the cell's atoms again at its volume, to 0.003 eV/Å, and found its force constants by perturbation theory, at 500 eV and Γ. They were interpolated to 4×4×4 wavevectors, with the long-ranged forces of the Born charges. A mode's diffusivity sums its couplings to the others by the heat flux, and we gave that sum's delta function a Gaussian's standard deviation of 1.2 meV, which is four spacings of the lower half of the modes. The modes have Bose–Einstein statistics, and the structure is frozen at every temperature. Anharmonicity, the long free paths of sound waves, any electrons' heat and a film's interfaces are left out.", "known_error": "It usually reads low, and it failed its check on films. For about 55 bulk oxide glasses at room temperature, it gave a median 0.8 of the measured value, and 0.65 to 1.1 for eight in ten. About a quarter of those were measured as diffusivities, which we multiplied by our own heat capacities. For 19 oxide and nitride films the median was 0.8 too, but that range was 0.5 to 1.6, and it predicted the changes between one laboratory's films no better than assuming none. In–Zn and In–Ga–Zn oxides read 0.45 to 0.75, and no oxide of Hf or Zr could be checked. Other temperatures are nearly unchecked, and the cold values can be much lower still, as Si₃N₄'s was at 100 K.", "at_300_k_w_per_m_k": 0.811, "along_x_y_and_z_at_300_k_w_per_m_k": [0.795, 0.83, 0.809], "by_temperature_w_per_m_k": {"100 K": 0.397, "150 K": 0.548, "200 K": 0.665, "250 K": 0.75, "300 K": 0.811, "400 K": 0.889, "500 K": 0.932, "600 K": 0.959}}, "dielectric_response": {"method": "Perturbation theory in r²SCAN+rVV10 by our DFT code, on a shifted 2×2×2 mesh, with the ions' part from the harmonic modes at Γ. One soft mode can dominate that part in a cell.", "known_error": "These weren't themselves checked against measurements. In 356 oxide cells both constants were a median 2% above those of a method in VASP, whose static constant erred by about 25% against measured oxides. That one was 1.6 to 1.8 times too high for five of nine films with much La or Zr, and only 0.4 to 0.6 of the four highest measured constants, those of Nb₂O₅, SrTa₂O₆, LaLuO₃ and a bismuth borate.", "electronic_dielectric_constant": 4.17, "static_dielectric_constant": 18.6, "mean_born_charges_e": {"Hf": 4.93, "O": -2.39, "Si": 3.58, "Y": 3.95}}, "run_times": ["r²SCAN+rVV10 relaxation, perturbation theory with a field and Allen–Feldman sums in our DFT code (98 atoms): 736 s on 16 vCPUs (AMD EPYC)."]}